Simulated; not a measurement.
{"formula": "K4IBr2Cl", "space_group": "Imma", "property": "spin–orbit splittings at the band edges", "method": {"name": "r²SCAN with spin–orbit coupling", "program": "dft", "known_error": "In our tests on 11 semiconductors with no atom heavier than tellurium, r²SCAN's split-off energies were typically 5% under the measured ones (in Carrier and Wei, arXiv:cond-mat/0403409), while its gaps are usually too narrow, and its spin splittings have had only one test against measurement (Sakano et al., arXiv:1205.3005)."}, "notes": ["The bands, and so the gap, were made self-consistent with spin–orbit coupling, with no atom moved.", "The crystal has an inversion, which with time reversal keeps every level twofold, so no band's spins are split.", "The remaining notes are on the crystal's structure and ground state.", "The gap of a halide in r²SCAN+rVV10 is typically 25 to 35% too narrow, by our tests.", "With spin–orbit coupling a gap in r²SCAN+rVV10 is usually too narrow, so it needn't be nearer the real one than the gap without."], "caution": "Some of these results are doubtful; see the notes after them.", "structure": {"cell": {"a": 9.333, "b": 9.329, "c": 13.196}, "sites": [["K", "8h", 0, 0.0123, 0.7455], ["K", "8i", 0.2421, 0.25, 0.5058], ["I", "4c", 0.25, 0.25, 0.25], ["Br", "4a", 0, 0, 0], ["Br", "4d", 0.25, 0.25, 0.75], ["Cl", "4b", 0, 0, 0.5]], "relaxed_in": "r²SCAN+rVV10", "starting_structure": "a calculated one from the Alexandria database"}, "values": {"r²SCAN_gap_without_the_coupling_eV": 4.75, "r²SCAN_gap_with_the_coupling_eV": 4.53, "valence_top_at": "Γ", "conduction_bottom_at": "Γ", "valence_spin_splitting_meV": 0, "valence_spin_splitting_coefficient_α_eV_Å": 0, "conduction_spin_splitting_meV": 0, "conduction_spin_splitting_coefficient_α_eV_Å": 0}, "ground_state": {"method": "r²SCAN+rVV10", "program": "dft", "energy_above_hull_meV_per_atom": 20, "magnetic_order": "none"}, "notes_on_the_results": {"notes": ["Without the coupling, the valence edge at Γ has three levels within 195 meV. With it, the second pair of levels there lies 168 meV lower than the first, and the third 297 meV lower. The closest fit to one threefold level has a split-off energy of 167 meV. That doesn't count as a value, since without the coupling another level lies only 116 meV beyond them, and may be among those pairs.", "Without the coupling, the conduction edge isn't a threefold level that lies clear of the other bands, so it gets no split-off energy."]}, "run_times": {"this_property": ["r²SCAN single point, 2 runs (16 atoms): 11 s (16 k-points) and 19 s (72 k-points) on 4 vCPUs (Intel Xeon).", "r²SCAN single point with band energies (16 atoms, 16 k-points, bands at 55 k-points): 20 s on 16 vCPUs (Intel Xeon).", "r²SCAN single point with band energies (16 atoms, 16 k-points, bands at 4 k-points): 15 s on 4 vCPUs (Intel Xeon).", "r²SCAN+SOC single point with band energies (16 atoms, 16 k-points, with a search for the band edges over many further k-points): 55 s on 16 vCPUs (Intel Xeon).", "Together these used 23 vCPU-minutes."]}}